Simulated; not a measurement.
{"formula": "Y3MgAl8", "space_group": "R3m", "property": "plasma frequency and Fermi velocity", "method": {"name": "r²SCAN", "program": "The DFT code and BoltzTraP2 26.3.1", "known_error": "In our tests on 28 metals, its plasma frequencies missed the measured ones by 13% in the median and were mostly too high, most of all in the magnets Fe and FeSn, at 1.7 and 2.6 times the measured."}, "notes": ["BoltzTraP2 interpolated the bands from 663 irreducible k-points. The sums over the Fermi surface are at 300 K, without spin–orbit coupling. The plasma frequency is Drude's, unscreened. All electrons are taken to have one mean free path λ, which isn't calculated. Correlations that make electrons heavier are left out."], "structure": {"cell": {"a": 5.526, "c": 26.926}, "sites": [["Y", "3a", 0, 0, 0], ["Y", "3a", 0, 0, 0.1275], ["Y", "3a", 0, 0, 0.504], ["Mg", "3a", 0, 0, 0.6276], ["Al", "3a", 0, 0, 0.314], ["Al", "3a", 0, 0, 0.8145], ["Al", "9b", 0.1662, 0.8338, 0.3974], ["Al", "9b", 0.1676, 0.8324, 0.8977]], "relaxed_in": "r²SCAN", "starting_structure": "a calculated one from the Alexandria database"}, "values": {"plasma_frequency_eV": 3.23, "rms_fermi_velocity_1e5_m_per_s": 3.54, "resistivity_times_mean_free_path_1e-16_ohm_m2": 18.2, "lowest_plasma_frequency_eV": 2.81, "highest_plasma_frequency_eV": 3.42, "resistivity_times_mean_free_path_along_best_axis_1e-16_ohm_m2": 16.4, "resistivity_times_mean_free_path_along_worst_axis_1e-16_ohm_m2": 23.2}, "ground_state": {"method": "r²SCAN", "program": "dft", "energy_above_hull_meV_per_atom": 23, "magnetic_order": "none"}, "notes_on_the_results": {"notes": ["The plasma frequency is 3.42 eV in the ab plane and 2.81 along c, with a root mean square of 3.23. On their own k-mesh, these sums have 0.63 states per eV and atom at the Fermi level.", "The resistivity times λ is 16.4 × 10⁻¹⁶ Ω m² in the ab plane and 23.2 along c, with a harmonic mean of 18.2."]}, "run_times": {"this_property": ["r²SCAN single point with band energies (12 atoms, 196 k-points, bands at 42 k-points): 23 s on 4 vCPUs (AMD EPYC).", "r²SCAN single point with band energies, 6 runs (12 atoms, 196 k-points): from 9 s (bands at 98 k-points) to 23 s (bands at 320 k-points) on 16 vCPUs (AMD EPYC), summing to 97 s.", "BoltzTraP2, band interpolation and Boltzmann transport, 4 runs (12 atoms, 7 bands): from 4 s (42 irreducible k-points) to 7 s (663 irreducible k-points) on 4 vCPUs (AMD EPYC), summing to 21 s.", "Together these used 29 vCPU-minutes."]}}